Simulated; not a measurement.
{"formula": "Sr3In2P4", "space_group": "Pnnm", "property": "orbital make-up of the electronic states", "method": {"name": "r²SCAN+rVV10, with Löwdin's projections of the states", "program": "our DFT code", "known_error": "In our tests on 61 crystals, our DFT code and VASP agreed within 0.05 eV on a centre and 1 point on a share nine times in ten, but another choice of orbitals often changes a share by 10 to 60% of itself, and typically moves a centre by 0.1 eV, or by 0.3 for an early metal's d and 0.7 for a metal's p."}, "notes": ["Our DFT code projects the states on free atoms' orbitals, made orthogonal by Löwdin's method, and our own script averages over energy, so counts and shares are approximate.", "A shell's centre is the mean energy of the middle 80% of its filled states, over all its element's atoms, and its marks are the means around their 10% and 90% points. Its count includes its share of the bonds, so a formally empty shell has one too.", "Energies are from the valence-band top, and states are counted down to −17 eV. A shell may have gaps between its marks, so its centre is a mean and needn't be a level. Weight in a distant band can pull a mark far out, and the centre too.", "The shares of the highest filled and the lowest empty state are means over any states that are degenerate with them. Those within 0.3 eV can differ, since a flatter band nearby can outweigh that state.", "The rest of the states lies in shells that aren't named, such as most elements' outer s, or in no orbital, as between the atoms. At the lowest empty state it is so large that the named shells are a poor description. Most metals' empty p shells aren't projected on, so their neighbours' counts and shares take in part of that weight.", "The empty d shell of Sr is projected on for the shares, and not for the counts.", "The d shell of Sr is wide enough to take in part of the neighbours' states, so its weight in the filled states can be too high.", "These states are calculated without spin–orbit coupling, which would split In 5p."], "caution": "The crystal's structure or ground state is in some doubt; see the notes after the results.", "structure": {"cell": {"a": 6.848, "b": 16.292, "c": 4.297}, "sites": [["Sr", "2a", 0, 0, 0], ["Sr", "4g", 0.2882, 0.1985, 0], ["In", "4g", 0.1341, 0.4146, 0], ["P", "4g", 0.2388, 0.5676, 0], ["P", "4g", 0.2455, 0.8339, 0]], "relaxed_in": "r²SCAN+rVV10", "starting_structure": "a calculated one from the Materials Project"}, "values": {"filled_shells": {"In 5s": {"electrons_per_atom": 1.0, "centre_eV": -6.18, "lower_mark_eV": -10.5, "upper_mark_eV": -4.2}, "In 5p": {"electrons_per_atom": 1.8, "centre_eV": null, "lower_mark_eV": null, "upper_mark_eV": -1.6}, "P 3p": {"electrons_per_atom": 4.4, "centre_eV": -1.83, "lower_mark_eV": -4.1, "upper_mark_eV": -0.7}}, "shares_within_0.3_eV_of_the_valence_band_top_percent": {"P 3p": 89, "Sr 4d": 7, "In 5p": 1, "the rest": 3}, "shares_within_0.3_eV_of_the_conduction_band_bottom_percent": {"Sr 4d": 30, "P 3p": 21, "In 5s": 20, "In 5p": 9, "the rest": 20}, "shares_of_the_highest_filled_state_percent": {"P 3p": 95, "Sr 4d": 2, "the rest": 3}, "shares_of_the_lowest_empty_state_percent": {"In 5s": 26, "Sr 4d": 14, "P 3p": 12, "In 5p": 8, "the rest": 40}}, "ground_state": {"method": "r²SCAN+rVV10", "program": "our DFT code", "energy_above_hull_meV_per_atom": 0, "magnetic_order": "none"}, "notes_on_the_results": {"notes": ["Part of In 5p lies far down, among the s bands, which pull its lower mark down to −9.6 eV, and can pull its centre too, which comes out at −4.39 eV, so neither is given as a value.", "The remaining notes are on the crystal's structure and ground state.", "Learned potentials relaxed some other structures of this formula and put them higher, and DFT didn't calculate them, so one may still be lower.", "At its size, the gap in r²SCAN+rVV10 is typically 20 to 40% too narrow, by our tests, and can be under half the real one."]}, "run_times": {"this_property": ["Our DFT code, r²SCAN+rVV10 single point with density of states, 2 runs (18 atoms, 105 k-points, 416-point k-mesh for the density of states): 33 to 36 s each on 16 vCPUs (AMD EPYC).", "Of these, the runs added for the analysis of the shells used 9.6 vCPU-minutes.", "Of these, the runs added for the analysis of the band edges used 8.8 vCPU-minutes."]}}